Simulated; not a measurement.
{"material": "amorphous SiO₂/largely crystalline HfO₂ with an oxide layer of 50% Ag and 50% Y, at 10.9×10¹⁴ cations/cm²", "family": "thinner and thicker dipole layers between amorphous silica and largely crystalline hafnia", "design": {"dopant": "Ag", "codopant": "Y", "share": 50, "cations": 12}, "added_cations_1e14_per_cm2": {"Ag": 5.44, "Y": 5.44}, "method": "Learned potentials made this structure. NEP89 quenched the two films, and PET-MAD relaxed them, and then, with every mass set to 25 u, melted the middle of the stack at 5000 K, held it at 3200 K for 4.5 ps, cooled it to 1400 K in 9 ps and then to 100 K, and relaxed it. r²SCAN at 500 eV (PAW, Γ point, dipole correction) then relaxed it for up to 12 steps, towards 0.12 eV/Å. Atoms tagged 0 stayed where the potentials put them, and those tagged 2 moved as one body. The undoped stacks' and crystalline oxides' values were calculated beforehand in the DFT code, with the same PAW files. A threshold shift is the vacuum step of a blank, which is the same stack with a layer of HfO₂, less this stack's. The blank's layer has as many cations as this one. What HSE06 adds to the blank is taken from a blank with eight. No cell was tested for whether bonds still join the silica to the hafnia.", "check_against_measurements": "At this dose the method failed its check. With La, Al and Y, mean shifts from the blank were 0.37 V off, where predicting no shift gives 0.29, though the three came out in the measured order. From the stack with no layer, which wasn't the check's zero, they were 0.20 V off. The measured values were interpolated or scaled from other doses, and the other elements and quantities are unchecked at this one. No measured shift was compared for Ag. Measured with Y alone, in other stacks: −0.14 V for 0.1 nm of its oxide, and −0.22 V for 0.7 nm (Zheng et al., IEEE Transactions on Electron Devices, 2022).", "limits": "There is no silicon channel, gate metal or fixed charge, and the layer was put at the interface by hand. The potentials have no explicit long-range electrostatics. PET-MAD's energies favour large dipoles more than r²SCAN's do, so it probably exaggerates differences between layers. The slab's free faces can set its gap. The melt's height is fixed by an assumed volume for each oxide, which the added thickness mostly repeats.", "note": "This is one small glass. Its step scatters from glass to glass by 0.6 to 1.2 V, depending on the layer, so only the mean of many is a prediction. A state's shares are as the DFT code divides it among the atoms, and another division would give other shares.", "zero_of_the_shifts": "The blank only adds HfO₂ to HfO₂, which should shift nothing, yet its vacuum step lies 0.41 ± 0.05 V from that of the stack with no layer, for an unknown cause. So the zero of these shifts is unsure by about that much, and those from the blank were mostly more negative than the measured ones.", "threshold_shift_of_all_cells_V": {"mean": -1.019, "standard_error": 0.088, "cells": 117, "mean_from_the_stack_with_no_layer": -0.579}, "r2SCAN": {"vacuum_step_hafnia_less_silica_eV": -0.79, "slab_gap_eV": 2.308, "highest_filled_state_shares": {"O": 0.41, "Si": 0.02, "Hf": 0.0, "Y": 0.0, "Ag": 0.56}, "lowest_empty_state_shares": {"O": 0.43, "Si": 0.04, "Hf": 0.04, "Y": 0.01, "Ag": 0.47}, "threshold_shift_V": -1.133, "largest_force_left_eV_per_angstrom": 0.115, "dopants": {"Ag": {"effective_coordination_number": 2.8, "oxygen_bond_angstrom": 2.245, "share_of_its_oxygens_on_Si": 0.77, "share_of_its_oxygens_on_Hf": 0.31}, "Y": {"effective_coordination_number": 5.65, "oxygen_bond_angstrom": 2.304, "share_of_its_oxygens_on_Si": 0.29, "share_of_its_oxygens_on_Hf": 0.79}}, "Si_O_Si_bridges": 40, "oxygens_on_one_Si": 16, "O_O_bonds": 0}, "structure_from_the_learned_potentials": {"cell_angstrom": [10.5, 10.5, 30.0], "elements": "O O O O O O Si O Si Si Si O O O O O Si Si Si O O O O O O Si Si Si O O O Si O O O O Si O O O O Si O O O O Si Si O O Si Si O O Si O O O O O Si Si Si Si O O O Si O O O Si O O Hf O O Hf Hf Hf O O O Hf O O O O Hf O O O Hf O O Hf O O O O Hf O Hf O O Hf O O O O O O Hf Hf Hf O Hf Hf O O O Hf Hf O Hf O O O Hf O Hf O O O O O O O O Hf Hf O O Hf O Y O O Y Ag Ag O O O Ag Ag O O O Y O Ag Y Y O Ag Y O", "tags": "010001100100101110101101100111011110100001101111011100001100000110101010222211121121122122122121222111221222211122111111122211121211212121222211111111111111111111111111", "positions_angstrom": [[2.609, 7.785, 8.346], [8.366, 4.797, 14.185], [5.663, 5.964, 8.563], [4.306, 8.141, 6.398], [8.296, 1.01, 6.234], [8.642, 7.499, 12.572], [5.412, 8.016, 15.84], [8.242, 5.737, 7.558], [5.286, 4.387, 8.496], [7.525, 4.286, 12.876], [10.488, 8.053, 6.512], [6.395, 3.799, 7.487], [0.22, 2.345, 12.904], [2.153, 3.563, 5.778], [5.146, 3.808, 9.998], [0.974, 9.564, 9.812], [9.753, 2.455, 11.595], [8.825, 5.439, 6.071], [1.258, 8.043, 9.238], [3.838, 4.085, 7.835], [4.151, 1.511, 9.481], [10.433, 3.486, 10.456], [0.274, 1.742, 6.067], [3.682, 2.491, 11.933], [6.571, 10.241, 13.278], [6.728, 1.001, 6.564], [0.624, 3.317, 6.312], [3.632, 8.144, 13.455], [7.871, 6.955, 9.822], [6.35, 8.103, 11.573], [6.477, 1.127, 8.192], [5.38, 0.48, 9.245], [9.79, 0.994, 10.849], [5.945, 0.06, 10.707], [5.5, 4.085, 16.025], [6.797, 8.0, 7.582], [1.131, 3.184, 9.343], [1.538, 8.068, 5.994], [9.853, 0.628, 8.262], [2.889, 5.972, 6.322], [6.051, 10.086, 6.14], [0.45, 9.754, 15.825], [1.38, 1.594, 9.359], [4.785, 4.361, 5.418], [0.302, 2.779, 15.472], [2.516, 3.738, 9.977], [10.386, 1.616, 14.386], [0.229, 0.478, 9.603], [9.567, 6.902, 5.774], [7.255, 5.491, 11.796], [5.804, 9.576, 12.014], [7.559, 7.05, 11.474], [9.976, 4.324, 5.742], [4.895, 9.647, 8.462], [7.15, 6.618, 8.375], [6.222, 2.207, 5.581], [0.776, 0.273, 14.529], [5.938, 6.642, 15.158], [7.487, 4.775, 5.308], [0.604, 3.731, 7.866], [3.409, 4.463, 6.3], [5.507, 8.925, 7.144], [6.265, 3.812, 5.867], [3.873, 2.833, 10.403], [9.822, 8.64, 15.434], [0.049, 7.833, 8.163], [1.852, 9.128, 16.333], [2.859, 7.511, 6.762], [8.343, 3.114, 12.023], [9.984, 9.557, 6.162], [4.306, 8.696, 14.873], [9.77, 0.587, 6.655], [8.913, 3.565, 22.677], [1.92, 8.816, 22.684], [7.164, 10.23, 23.163], [3.664, 1.17, 24.692], [1.073, 2.621, 18.381], [5.502, 7.122, 21.014], [2.144, 9.087, 20.446], [5.415, 2.317, 24.265], [5.269, 5.946, 19.33], [3.364, 2.188, 16.862], [3.669, 8.861, 24.643], [7.147, 0.355, 15.164], [4.111, 2.37, 20.42], [1.917, 6.094, 22.875], [7.166, 6.42, 24.687], [1.183, 6.974, 10.412], [7.165, 4.979, 23.161], [1.916, 3.566, 22.68], [6.943, 2.391, 20.668], [5.418, 3.563, 22.678], [3.665, 10.229, 23.166], [10.296, 2.008, 20.483], [8.915, 8.814, 22.681], [5.503, 2.436, 17.082], [0.167, 6.42, 24.689], [5.414, 0.842, 22.877], [7.166, 1.171, 24.687], [6.81, 8.901, 15.892], [3.518, 6.661, 18.599], [2.054, 10.384, 18.934], [8.914, 2.317, 24.262], [3.667, 3.612, 24.637], [9.264, 7.295, 19.404], [1.918, 7.565, 24.267], [1.916, 0.844, 22.876], [0.165, 1.172, 24.69], [3.667, 6.418, 24.688], [3.718, 4.954, 21.092], [0.233, 9.733, 20.888], [0.352, 5.068, 16.788], [0.166, 10.231, 23.165], [3.666, 4.979, 23.161], [8.848, 3.28, 20.582], [4.153, 6.594, 13.188], [5.462, 0.796, 20.373], [4.824, 5.016, 14.484], [7.064, 10.189, 21.108], [2.914, 4.611, 15.166], [2.534, 4.905, 18.39], [5.416, 7.566, 24.263], [1.916, 2.317, 24.265], [0.165, 8.862, 24.64], [5.418, 3.915, 20.418], [8.189, 5.963, 16.731], [7.404, 1.981, 16.465], [8.915, 0.841, 22.875], [1.844, 3.603, 16.755], [5.414, 8.814, 22.678], [8.702, 9.01, 20.384], [6.933, 7.889, 20.053], [5.416, 6.091, 22.872], [8.905, 10.364, 19.056], [7.163, 8.863, 24.637], [5.232, 0.808, 15.588], [7.166, 3.614, 24.639], [3.761, 10.246, 21.087], [0.163, 3.613, 24.636], [0.165, 4.981, 23.162], [8.916, 7.566, 24.266], [8.916, 6.093, 22.875], [3.852, 7.835, 20.28], [0.194, 0.736, 18.878], [2.062, 8.108, 13.613], [7.471, 6.038, 18.739], [10.453, 0.328, 16.942], [8.869, 4.272, 18.828], [0.222, 5.817, 18.904], [4.545, 1.568, 13.669], [1.341, 6.849, 15.589], [5.995, 3.636, 18.568], [4.232, 9.238, 12.366], [0.169, 4.694, 20.903], [0.218, 7.809, 12.728], [9.857, 5.714, 10.134], [4.572, 7.818, 17.243], [8.822, 1.245, 14.388], [5.206, 0.622, 18.432], [8.292, 7.146, 14.957], [7.026, 5.165, 21.053], [2.362, 3.557, 13.323], [3.45, 10.472, 17.024], [8.85, 3.915, 16.301], [6.017, 3.878, 13.313], [2.758, 5.993, 11.586], [2.021, 3.339, 20.391], [1.737, 7.485, 19.162]]}, "structure_after_r2SCAN": {"cell_angstrom": [10.5, 10.5, 30.0], "elements": "O O O O O O Si O Si Si Si O O O O O Si Si Si O O O O O O Si Si Si O O O Si O O O O Si O O O O Si O O O O Si Si O O Si Si O O Si O O O O O Si Si Si Si O O O Si O O O Si O O Hf O O Hf Hf Hf O O O Hf O O O O Hf O O O Hf O O Hf O O O O Hf O Hf O O Hf O O O O O O Hf Hf Hf O Hf Hf O O O Hf Hf O Hf O O O Hf O Hf O O O O O O O O Hf Hf O O Hf O Y O O Y Ag Ag O O O Ag Ag O O O Y O Ag Y Y O Ag Y O", "tags": "010001100100101110101101100111011110100001101111011100001100000110101010222211121121122122122121222111221222211122111111122211121211212121222211111111111111111111111111", "positions_angstrom": [[2.609, 7.785, 8.346], [8.422, 4.742, 13.986], [5.663, 5.964, 8.563], [4.306, 8.141, 6.398], [8.296, 1.01, 6.234], [8.682, 7.468, 12.453], [5.533, 7.96, 15.654], [8.242, 5.737, 7.558], [5.286, 4.387, 8.496], [7.541, 4.238, 12.716], [10.488, 8.053, 6.512], [6.395, 3.799, 7.487], [0.287, 2.366, 12.745], [2.153, 3.563, 5.778], [5.141, 3.796, 9.99], [0.993, 9.537, 9.806], [9.747, 2.415, 11.498], [8.825, 5.439, 6.071], [1.26, 8.02, 9.234], [3.838, 4.085, 7.835], [4.144, 1.509, 9.422], [10.404, 3.447, 10.366], [0.274, 1.742, 6.067], [3.65, 2.433, 11.873], [6.723, 10.136, 13.151], [6.728, 1.001, 6.564], [0.624, 3.317, 6.312], [3.729, 8.15, 13.296], [7.937, 6.969, 9.759], [6.375, 8.082, 11.436], [6.477, 1.127, 8.192], [5.38, 0.487, 9.224], [9.788, 0.933, 10.813], [6.007, 0.102, 10.657], [5.555, 4.064, 15.821], [6.797, 8.0, 7.582], [1.137, 3.152, 9.316], [1.538, 8.068, 5.994], [9.853, 0.628, 8.262], [2.889, 5.972, 6.322], [6.051, 10.086, 6.14], [0.582, 9.692, 15.532], [1.398, 1.564, 9.338], [4.785, 4.361, 5.418], [0.425, 2.69, 15.273], [2.51, 3.726, 9.948], [10.512, 1.546, 14.18], [0.249, 0.447, 9.585], [9.567, 6.902, 5.774], [7.271, 5.466, 11.659], [5.883, 9.56, 11.908], [7.581, 7.029, 11.383], [9.976, 4.324, 5.742], [4.895, 9.647, 8.462], [7.15, 6.618, 8.375], [6.222, 2.207, 5.581], [0.939, 0.22, 14.247], [6.052, 6.598, 14.954], [7.487, 4.775, 5.308], [0.604, 3.731, 7.866], [3.409, 4.463, 6.3], [5.507, 8.925, 7.144], [6.265, 3.812, 5.867], [3.864, 2.814, 10.362], [9.904, 8.637, 15.147], [0.049, 7.833, 8.163], [1.961, 9.03, 16.045], [2.859, 7.511, 6.762], [8.32, 3.044, 11.878], [9.984, 9.557, 6.162], [4.421, 8.677, 14.714], [9.77, 0.587, 6.655], [9.046, 3.447, 22.349], [2.053, 8.698, 22.356], [7.297, 10.112, 22.834], [3.797, 1.052, 24.363], [1.21, 2.488, 18.115], [5.63, 7.042, 20.706], [2.275, 8.97, 20.131], [5.548, 2.199, 23.937], [5.384, 5.839, 19.038], [3.49, 2.11, 16.56], [3.802, 8.744, 24.314], [7.318, 0.268, 14.996], [4.245, 2.269, 20.084], [2.05, 5.976, 22.546], [7.299, 6.303, 24.359], [1.189, 6.916, 10.371], [7.298, 4.862, 22.833], [2.049, 3.449, 22.352], [7.065, 2.282, 20.364], [5.552, 3.445, 22.35], [3.798, 10.111, 22.838], [10.367, 1.864, 20.165], [9.048, 8.696, 22.353], [5.626, 2.38, 16.817], [0.3, 6.303, 24.361], [5.547, 0.725, 22.549], [7.299, 1.054, 24.359], [6.927, 8.831, 15.747], [3.623, 6.529, 18.336], [2.198, 10.264, 18.622], [9.048, 2.2, 23.934], [3.8, 3.494, 24.308], [9.372, 7.147, 19.18], [2.051, 7.448, 23.939], [2.049, 0.726, 22.548], [0.298, 1.054, 24.361], [3.8, 6.301, 24.359], [3.837, 4.848, 20.773], [0.36, 9.629, 20.552], [0.49, 4.988, 16.522], [0.299, 10.113, 22.837], [3.799, 4.862, 22.833], [8.967, 3.175, 20.267], [4.281, 6.618, 13.014], [5.594, 0.689, 20.064], [4.892, 5.003, 14.291], [7.202, 10.082, 20.779], [3.003, 4.648, 14.988], [2.643, 4.766, 18.163], [5.549, 7.448, 23.935], [2.049, 2.199, 23.937], [0.298, 8.744, 24.312], [5.549, 3.805, 20.111], [8.352, 5.899, 16.499], [7.528, 1.954, 16.206], [9.048, 0.723, 22.546], [1.962, 3.5, 16.523], [5.547, 8.697, 22.35], [8.822, 8.887, 20.067], [7.03, 7.808, 19.713], [5.549, 5.974, 22.544], [9.045, 10.174, 18.683], [7.296, 8.745, 24.309], [5.392, 0.74, 15.355], [7.299, 3.496, 24.311], [3.902, 10.125, 20.759], [0.296, 3.496, 24.308], [0.298, 4.864, 22.834], [9.049, 7.448, 23.938], [9.05, 5.975, 22.547], [3.96, 7.71, 19.991], [0.324, 0.592, 18.597], [2.16, 8.083, 13.398], [7.58, 5.915, 18.468], [10.602, 0.279, 16.642], [9.014, 4.154, 18.504], [0.332, 5.711, 18.625], [4.559, 1.543, 13.556], [1.504, 6.76, 15.348], [6.203, 3.566, 18.282], [4.304, 9.274, 12.236], [0.281, 4.562, 20.6], [0.268, 7.784, 12.605], [9.872, 5.666, 10.064], [4.679, 7.726, 17.032], [8.96, 1.147, 14.164], [5.326, 0.543, 18.13], [8.393, 7.102, 14.765], [7.178, 5.053, 20.735], [2.346, 3.625, 13.173], [3.577, 10.389, 16.726], [8.988, 3.848, 16.076], [6.035, 3.818, 13.127], [2.837, 5.998, 11.481], [2.159, 3.232, 20.08], [1.846, 7.376, 18.863]]}, "run_times": ["melt and quench of 2 cells with the learned potential PET-MAD, 64 runs (168 atoms): 2,908 to 5,626 s each on 4 vCPUs (AMD EPYC, Intel Xeon).", "r²SCAN relaxation, 120 runs (168 atoms): 112 to 866 s each on 16 vCPUs (AMD EPYC, Intel Xeon).", "HSE06 single point, 4 runs (168 atoms): 666 to 1,757 s each on 16 vCPUs (AMD EPYC, Intel Xeon)."]}